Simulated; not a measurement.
{"formula": "Ag2SbBr5", "space_group": "Cm", "property": "spin–orbit splittings at the band edges", "method": {"name": "r²SCAN with spin–orbit coupling", "program": "dft", "known_error": "In our tests on 11 semiconductors with no atom heavier than tellurium, r²SCAN's split-off energies were typically 5% under the measured ones (in Carrier and Wei, arXiv:cond-mat/0403409), while its gaps are usually too narrow, and its spin splittings have had only one test against measurement (Sakano et al., arXiv:1205.3005)."}, "notes": ["The bands, and so the gap, were made self-consistent with spin–orbit coupling, with no atom moved.", "Coordinates of k are in the reciprocal axes of the conventional cell.", "The remaining notes are on the crystal's structure and ground state.", "r²SCAN+rVV10 puts Cu's and Ag's filled d levels too high, so such a compound's gap is typically 1 to 2 eV too narrow, and can close."], "structure": {"cell": {"a": 12.582, "b": 7.381, "c": 6.17, "beta": 119.03}, "sites": [["Ag", "4b", 0, 0.2217, 0], ["Sb", "2a", 0.3501, 0, 0.3212], ["Br", "2a", 0.1591, 0, 0.8747], ["Br", "2a", 0.5639, 0, 0.8347], ["Br", "2a", 0.918, 0, 0.1966], ["Br", "4b", 0.2654, 0.2506, 0.4783]], "relaxed_in": "r²SCAN+rVV10", "starting_structure": "a calculated one from the Alexandria database"}, "values": {"r²SCAN_gap_without_the_coupling_eV": 2.13, "r²SCAN_gap_with_the_coupling_eV": 2.07, "valence_top_at": "near k = (0.31, 0.33, 0.38)", "conduction_bottom_at": "near k = (0.98, 0.01, −0.02)", "valence_spin_splitting_meV": 57, "conduction_spin_splitting_meV": 5, "conduction_spin_splitting_coefficient_α_eV_Å": 0.1}, "ground_state": {"method": "r²SCAN+rVV10", "program": "dft", "energy_above_hull_meV_per_atom": 89, "magnetic_order": "none"}, "notes_on_the_results": {"notes": ["Without the coupling, neither edge is a threefold level that lies clear of the other bands, so no split-off energy is given.", "Spins at the valence edge: the band's two branches lie 57 meV apart. The edge is a valley away from the k-points at which time reversal makes them meet, so it has no linear coefficient. Of such points the band comes nearest to the edge at the zone-boundary point k = (0, 0, 0.5), 62 meV lower, near which its branches part by 2αk, with α of 0.19 eV Å along [0 1 0] and next to nothing across it.", "Spins at the conduction edge: the band's two branches lie 4.8 meV apart. The edge lies 0.032 Å⁻¹ from the zone-boundary point k = (1, 0, 0), where time reversal makes them meet, and under 1 meV lower than the band there. Near that point they part by 2αk, with a linear coefficient α of 0.10 eV Å roughly across [0 0 1] and next to nothing along it. The spins turn the opposite way to k as k goes round the point, in Dresselhaus's pattern. Their component along any one axis makes up at most 56% of their squared length, with each direction of k weighted by its splitting squared. Rashba's pattern makes up 11% of the spins' squared length, with the same weights.", "The remaining notes are on the crystal's structure and ground state.", "The crystal's relaxation began in space group P1 with 8 atoms in the primitive cell, and ended within 0.03 Å of the higher symmetry of space group Cm."]}, "run_times": {"this_property": ["r²SCAN single point, 2 runs (8 atoms): 12 s (32 k-points) and 30 s (150 k-points) on 4 vCPUs (Intel Xeon).", "r²SCAN single point with band energies, 5 runs (8 atoms, 32 k-points): from 12 s (bands at 15 k-points) to 32 s (bands at 75 k-points) on 4 vCPUs (Intel Xeon), summing to 83 s.", "r²SCAN+SOC single point with band energies (8 atoms, 32 k-points, with a search for the band edges over many further k-points): 38 s on 16 vCPUs (Intel Xeon).", "Together these used 18 vCPU-minutes."]}}